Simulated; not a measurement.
{"formula": "NaDy(SO4)2·H2O", "space_group": "P3_121", "property": "elastic stiffness", "method": {"name": "r²SCAN, from the stresses under small strains with the atoms relaxed, at 0 K", "program": "our DFT code", "known_error": "In our tests of r²SCAN on semiconductors and insulators without moments, the bulk modulus was typically 6% from the measured one (167 crystals), and the shear modulus 4%, mostly too high (57)."}, "notes": ["The remaining notes are on the crystal's structure and ground state.", "Dy is calculated as trivalent, with its 4f electrons held in the core, so their moment and levels are left out. Its PAW file is pslibrary's, regenerated with an added f projector that was set by agreement with VASP.", "The gap in r²SCAN is usually too narrow, but the 4f levels that are left out, above all Pr's and Tb's, can really lie inside a wide gap, and make the real one narrower still."], "caution": "Some of these results are doubtful; see the notes after them.", "values": {"bulk_modulus_GPa": null, "shear_modulus_GPa": null, "young_modulus_GPa": null, "poisson_ratio": null, "elastically_stable": null, "elastic_constants_GPa": null, "density_g_per_cm3": 3.86}, "measured": ["Measured on NaDy(SO4)2(H2O) (phase not stated): density 3.78 g/cm³ (298 K, pycnometry)."], "structure": {"cell": {"a": 6.827, "c": 12.661}, "sites": [["Na", "3a", 0.4739, 0, "1/3"], ["Dy", "3b", 0.4374, 0, "5/6"], ["H", "6c", 0.0406, 0.9503, 0.5442], ["S", "6c", 0.0142, 0.4572, 0.4069], ["O", "3b", 0.089, 0, "5/6"], ["O", "6c", 0.1254, 0.3839, -0.0043], ["O", "6c", 0.1331, 0.6496, 0.3332], ["O", "6c", 0.1284, 0.6214, 0.8508], ["O", "6c", 0.1736, 0.4148, 0.4677]], "relaxed_in": "r²SCAN", "starting_structure": "a calculated one from the Materials Project"}, "ground_state": {"method": "r²SCAN", "program": "our DFT code", "energy_above_hull_meV_per_atom": 0, "magnetic_order_without_4f_moments": "none"}, "notes_on_the_results": {"notes": ["A strain of about 1% moves atoms by up to 0.36 Å, too far for the stresses to be taken as linear in it, so there are no reliable elastic constants. The crystal is very soft along that motion, or unstable. Atoms of the site H move furthest, one of them roughly along [10−1], under the strain ε₃ = −1%, ε₄ = −0.8%, ε₅ = +1.3% (x along a and y in the plane of a and b).", "A linear fit to the stresses all the same gives, in GPa, C₁₁ = 100, C₁₂ = 44.3, C₁₃ = 38.1, C₃₃ = 120, C₄₄ = 5.5, C₁₄ = −3.0 (atoms relaxed under strains of about 1%, x along a and y in the plane of a and b). Hill's mean of those gives a bulk modulus of 62.3 GPa and a shear modulus of 15.7 GPa. These numbers may be far off, and don't count as results."]}, "run_times": {"this_property": ["Our DFT code, r²SCAN relaxation in a fixed cell for the elastic constants, 4 runs (45 atoms, 75 k-points): from 3.5 min (9 steps) to 4.2 min (10 steps) on 16 vCPUs (Intel Xeon), summing to 15 min."]}}